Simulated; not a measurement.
{"formula": "HfNiIr", "space_group": "Cmcm", "property": "electric field gradients and quadrupole couplings", "method": {"name": "r²SCAN", "program": "our DFT code", "known_error": "These runs use's own PAW data, which differ from the ground state's."}, "notes": ["The gradients are for atoms at rest. Vzz is the tensor's principal value of largest size. A coupling is the size of eQVzz/h, for the isotope's tabulated quadrupole moment Q (Stone, IAEA, INDC(NDS)-0833, 2021).", "Spin–orbit coupling is left out, which can move the gradients at and beside Hf and Ir. In our tests it moved some heavy elements' by next to nothing, and Bi's in Bi₂Se₃ by over half."], "caution": "Some of these results are doubtful; see the notes after them.", "values": {"sites": {"Hf": {"Vzz_1e21_V_per_m2": -6.59, "asymmetry": 0.94, "isotope": "177Hf", "quadrupole_coupling_size_MHz": 537, "highest_NQR_line_MHz": 104}, "Ni": {"Vzz_1e21_V_per_m2": -1.31, "asymmetry": 0.81, "isotope": "61Ni", "quadrupole_coupling_size_MHz": 5.13, "highest_NQR_line_MHz": 2.84}, "Ir": {"Vzz_1e21_V_per_m2": -19.4, "asymmetry": 0.33, "Vzz_axis": "along b", "isotope": "191Ir", "quadrupole_coupling_size_MHz": 383, "highest_NQR_line_MHz": 195}}}, "structure": {"cell": {"a": 3.707, "b": 12.152, "c": 3.953}, "sites": [["Hf", "4c", 0, 0.1007, 0.25], ["Ni", "4c", 0, 0.7493, 0.25], ["Ir", "4c", 0, 0.4106, 0.25]], "relaxed_in": "r²SCAN", "starting_structure": "a calculated one from the Alexandria database"}, "ground_state": {"method": "r²SCAN", "program": "our DFT code", "energy_above_hull_meV_per_atom": 65, "magnetic_order": "none"}, "notes_on_the_results": {"notes": ["By Löwdin's projections in our DFT code, Ir's d orbitals hold 8.05 electrons, and dxy + dx²−y² − (dxz + dyz)/2 − dz² is +0.02, with z along the axis of Vzz. These counts move charge from anions to cations, so they compare only between sites with like neighbours, and to about 0.03 electron. A positive imbalance makes Vzz more positive, but uneven p orbitals, which aren't counted, often outweigh it.", "The gradient at Ir is less sure than the known error says.", "The gradient at Ni is less sure than the known error says. In our repeats of gradients over 0.3 × 10²¹ V/m² that passed our other checks, our DFT code's and VASP's sizes differed by over a quarter at 17 of 48 sites of Ni, against 4% of the sites of most other elements.", "At Hf and Ni, a coarser mesh of k-points may change the gradient by up to a quarter, or by 0.04 × 10²¹ V/m² where it is small.", "Where the asymmetry is near 1, Vzz's sign and axis say little.", "The remaining notes are on the crystal's structure and ground state.", "Another structure of this formula, one built by analogy with a form of ZrNiIr, in space group P6_3/mmc, lies 63 meV per atom below the crystal."]}, "run_times": {"this_property": ["Our DFT code, r²SCAN single point with electric field gradients (6 atoms, 4,500 k-points): 73 s on 4 vCPUs (Intel Xeon).", "Our DFT code, r²SCAN single point with electric field gradients on a coarser k-mesh as a check (6 atoms, 2,112 k-points): 30 s on 4 vCPUs (Intel Xeon).", "Our DFT code, r²SCAN single point (6 atoms, 972 k-points): 58 s on 4 vCPUs (Intel Xeon).", "Together these used 11 vCPU-minutes."]}}